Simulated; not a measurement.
{"material": "amorphous Ta₀.₈Nb₀.₂O₂.₅ on GaN", "family": "amorphous insulators on GaN and silicon carbide", "design": {"channel": "GaN", "host": "Ta", "guest": "Nb", "share": 0.2, "nitrogen": 0}, "what": "one periodic stack of amorphous Ta₀.₈Nb₀.₂O₂.₅ and GaN(0001), with two interfaces", "formula": "Ga120Nb6Ta24H18N120O84", "method": "Quenched from the melt with the learned potential PET-MAD, and partly relaxed in r²SCAN with the channel's inner planes held. The barriers use this stack's line-up, HSE06 edges for the channel, and dielectric-dependent PBE0 edges for the vibrating glass. The channel is two mirrored halves, whose backs are capped with hydrogen and face each other across a gap.", "check_against_measurements": {"summary": "Barriers for holes were compared with 18 photoemission values from three groups, mostly of simple oxides on GaN. A change of insulator within one group's values was 0.63 eV off, against 1.03 eV for predicting no change, but among the metal oxides alone it was hardly better than predicting no change. Barriers for electrons failed the same check (1.6 eV off, no better than no change), and oxynitrides, the interface's own dipole and the other properties are unchecked.", "properties": {"barrier for holes": {"bar": "missed, with an error in a change of 0.63 eV, where 0.5 was allowed and predicting no change gives 1.03", "least_change_taken_as_resolved": "0.65 eV"}}, "failed": {"barrier for electrons": "an error in a change of 1.63 eV, against a bar of 0.50 and 1.60 for predicting no change"}}, "known_limit": "Against 12 measured cases on GaN and SiC, ten of this method's conduction edges were within about 0.8 eV, as often high as low. MgO's was about 3 eV too low, and that of an oxide of Al and Ti 1.5 eV too high. So a change in the barrier for electrons between insulators was no better than predicting none.", "caveats": ["By our own rule, a cell is partly crystallised if its cations' strongest Bragg peak is over half a perfect crystal's. Glassy ones have 0.15 to 0.4 of it, and some lie between.", "The hybrid's gaps of these glasses can miss those of real films by about 2 eV either way. Silica's is 9.9 eV against a measured 8.9 (Afanas'ev and Stesmans, 2000), and MgO's barriers on GaN are 2.3 eV for holes and 0.1 for electrons, against a measured 1.2 and 2.8 (Supardan and colleagues, 2019)."], "against_photoemission": "This very pair wasn't compared. In the check's Ta₂O₅ on GaN, the insulator's conduction edge over the channel's valence edge is 0.78 eV above one group's measured value, and the barrier for holes is 0.44 eV above one group's measured value. This design may miss by another amount.", "quench_ps": 13.8, "partly_crystallised": false, "strongest_bragg_peak_of_the_cations": 0.277, "barriers_ev": {"electrons": 0.534, "holes": 1.852}, "r2scan_gap_at_one_k_point_ev": 2.115, "largest_force_left_ev_angstrom": 0.28, "structure_from_learned_potential": {"lattice_angstrom": [[9.567, 5.524, 0.0], [-9.567, 5.524, 0.0], [0.0, 0.0, 47.858]], "sites_fractional": [["Ga", 0.9963, 0.4998, 0.585], ["Ga", 0.1639, 0.8364, 0.5832], ["Ga", 0.9927, 0.9981, 0.5872], ["Ga", 0.1572, 0.3269, 0.5898], ["Ga", 0.3305, 0.6671, 0.5865], ["Ga", 0.3289, 0.1664, 0.5854], ["Ga", 0.4975, 0.4987, 0.586], ["Ga", 0.6608, 0.8336, 0.5837], ["Ga", 0.4984, 0.0019, 0.5858], ["Ga", 0.6628, 0.3331, 0.5857], ["Ga", 0.828, 0.6681, 0.5859], ["Ga", 0.8288, 0.165, 0.587], ["N", 0.1641, 0.6669, 0.572], ["N", 0.3318, 0.0016, 0.572], ["N", 0.161, 0.1642, 0.5737], ["N", 0.3262, 0.4959, 0.5751], ["N", 0.4936, 0.8337, 0.5725], ["N", 0.4959, 0.3317, 0.5721], ["N", 0.6612, 0.666, 0.5717], ["N", 0.8293, 0.0002, 0.5721], ["N", 0.6659, 0.1684, 0.5726], ["N", 0.8294, 0.5011, 0.5732], ["N", 0.9948, 0.8338, 0.5726], ["N", 0.9965, 0.3329, 0.5735], ["Ga", 0.1667, 0.6664, 0.5317], ["Ga", 0.3338, 0.0008, 0.5316], ["Ga", 0.1656, 0.1665, 0.5327], ["Ga", 0.3317, 0.4987, 0.5331], ["Ga", 0.4988, 0.8334, 0.5318], ["Ga", 0.4996, 0.3331, 0.5318], ["Ga", 0.6659, 0.6662, 0.5316], ["Ga", 0.8334, 0.0006, 0.5319], ["Ga", 0.6673, 0.1671, 0.5321], ["Ga", 0.8327, 0.5002, 0.5321], ["Ga", 0.9987, 0.8337, 0.5319], ["Ga", 0.9999, 0.3328, 0.5326], ["N", 0.0, 0.5, 0.5186], ["N", 0.1667, 0.8333, 0.5186], ["N", 0.0, 0.0, 0.5186], ["N", 0.1667, 0.3333, 0.5186], ["N", 0.3333, 0.6667, 0.5186], ["N", 0.3333, 0.1667, 0.5186], ["N", 0.5, 0.5, 0.5186], ["N", 0.6667, 0.8333, 0.5186], ["N", 0.5, 0.0, 0.5186], ["N", 0.6667, 0.3333, 0.5186], ["N", 0.8333, 0.6667, 0.5186], ["N", 0.8333, 0.1667, 0.5186], ["Ga", 0.0, 0.5, 0.4777], ["Ga", 0.1667, 0.8333, 0.4777], ["Ga", 0.0, 0.0, 0.4777], ["Ga", 0.1667, 0.3333, 0.4777], ["Ga", 0.3333, 0.6667, 0.4777], ["Ga", 0.3333, 0.1667, 0.4777], ["Ga", 0.5, 0.5, 0.4777], ["Ga", 0.6667, 0.8333, 0.4777], ["Ga", 0.5, 0.0, 0.4777], ["Ga", 0.6667, 0.3333, 0.4777], ["Ga", 0.8333, 0.6667, 0.4777], ["Ga", 0.8333, 0.1667, 0.4777], ["N", 0.1667, 0.6667, 0.4644], ["N", 0.3333, 1.0, 0.4644], ["N", 0.1667, 0.1667, 0.4644], ["N", 0.3333, 0.5, 0.4644], ["N", 0.5, 0.8333, 0.4644], ["N", 0.5, 0.3333, 0.4644], ["N", 0.6667, 0.6667, 0.4644], ["N", 0.8333, 1.0, 0.4644], ["N", 0.6667, 0.1667, 0.4644], ["N", 0.8333, 0.5, 0.4644], ["N", 0.0, 0.8333, 0.4644], ["N", 1.0, 0.3333, 0.4644], ["Ga", 0.1667, 0.6667, 0.4235], ["Ga", 0.3333, 1.0, 0.4235], ["Ga", 0.1667, 0.1667, 0.4235], ["Ga", 0.3333, 0.5, 0.4235], ["Ga", 0.5, 0.8333, 0.4235], ["Ga", 0.5, 0.3333, 0.4235], ["Ga", 0.6667, 0.6667, 0.4235], ["Ga", 0.8333, 1.0, 0.4235], ["Ga", 0.6667, 0.1667, 0.4235], ["Ga", 0.8333, 0.5, 0.4235], ["Ga", 0.0, 0.8333, 0.4235], ["Ga", 1.0, 0.3333, 0.4235], ["N", 0.0, 0.5, 0.4101], ["N", 0.1667, 0.8333, 0.4101], ["N", 0.0, 0.0, 0.4101], ["N", 0.1667, 0.3333, 0.4101], ["N", 0.3333, 0.6667, 0.4101], ["N", 0.3333, 0.1667, 0.4101], ["N", 0.5, 0.5, 0.4101], ["N", 0.6667, 0.8333, 0.4101], ["N", 0.5, 0.0, 0.4101], ["N", 0.6667, 0.3333, 0.4101], ["N", 0.8333, 0.6667, 0.4101], ["N", 0.8333, 0.1667, 0.4101], ["Ga", 0.0, 0.5, 0.3692], ["Ga", 0.1667, 0.8333, 0.3692], ["Ga", 0.0, 0.0, 0.3692], ["Ga", 0.1667, 0.3333, 0.3692], ["Ga", 0.3333, 0.6667, 0.3692], ["Ga", 0.3333, 0.1667, 0.3692], ["Ga", 0.5, 0.5, 0.3692], ["Ga", 0.6667, 0.8333, 0.3692], ["Ga", 0.5, 0.0, 0.3692], ["Ga", 0.6667, 0.3333, 0.3692], ["Ga", 0.8333, 0.6667, 0.3692], ["Ga", 0.8333, 0.1667, 0.3692], ["N", 0.1667, 0.6667, 0.3558], ["N", 0.3333, 1.0, 0.3558], ["N", 0.1667, 0.1667, 0.3558], ["N", 0.3333, 0.5, 0.3558], ["N", 0.5, 0.8333, 0.3558], ["N", 0.5, 0.3333, 0.3558], ["N", 0.6667, 0.6667, 0.3558], ["N", 0.8333, 1.0, 0.3558], ["N", 0.6667, 0.1667, 0.3558], ["N", 0.8333, 0.5, 0.3558], ["N", 0.0, 0.8333, 0.3558], ["N", 1.0, 0.3333, 0.3558], ["H", 0.3333, 1.0, 0.3345], ["H", 0.1667, 0.1667, 0.3345], ["H", 0.3333, 0.5, 0.3345], ["H", 0.5, 0.8333, 0.3345], ["H", 0.6667, 0.6667, 0.3345], ["H", 0.6667, 0.1667, 0.3345], ["H", 0.8333, 0.5, 0.3345], ["H", 0.0, 0.8333, 0.3345], ["H", 1.0, 0.3333, 0.3345], ["Ga", 0.002, 0.4999, 0.0005], ["Ga", 0.1685, 0.8316, 0.9993], ["Ga", 0.004, 0.003, 0.9993], ["Ga", 0.1669, 0.3342, 0.0017], ["Ga", 0.3329, 0.6742, 0.9973], ["Ga", 0.3316, 0.1661, 0.0006], ["Ga", 0.5043, 0.5052, 0.0024], ["Ga", 0.6692, 0.8373, 0.999], ["Ga", 0.4934, 0.9951, 0.9976], ["Ga", 0.6687, 0.3343, 0.9994], ["Ga", 0.8354, 0.6712, 0.0018], ["Ga", 0.8311, 0.1689, 0.9995], ["N", 0.1665, 0.6662, 0.0132], ["N", 0.3324, 0.0016, 0.0139], ["N", 0.1676, 0.1682, 0.014], ["N", 0.3338, 0.5024, 0.0134], ["N", 0.5022, 0.8339, 0.0125], ["N", 0.5011, 0.3341, 0.0126], ["N", 0.6697, 0.6732, 0.0144], ["N", 0.8362, 0.0038, 0.0122], ["N", 0.6646, 0.1654, 0.013], ["N", 0.8352, 0.5022, 0.013], ["N", 0.0037, 0.8373, 0.014], ["N", 0.9984, 0.3321, 0.0141], ["Ga", 0.1674, 0.6671, 0.0538], ["Ga", 0.3336, 0.9999, 0.0539], ["Ga", 0.1667, 0.1663, 0.0544], ["Ga", 0.333, 0.5008, 0.054], ["Ga", 0.5001, 0.8335, 0.0533], ["Ga", 0.5001, 0.3327, 0.054], ["Ga", 0.6675, 0.6686, 0.0547], ["Ga", 0.8339, 0.0006, 0.0534], ["Ga", 0.666, 0.1658, 0.0535], ["Ga", 0.8337, 0.5001, 0.054], ["Ga", 0.0016, 0.8347, 0.0542], ["Ga", 0.9993, 0.3327, 0.0544], ["N", 0.0, 0.5, 0.0676], ["N", 0.1667, 0.8333, 0.0676], ["N", 0.0, 0.0, 0.0676], ["N", 0.1667, 0.3333, 0.0676], ["N", 0.3333, 0.6667, 0.0676], ["N", 0.3333, 0.1667, 0.0676], ["N", 0.5, 0.5, 0.0676], ["N", 0.6667, 0.8333, 0.0676], ["N", 0.5, 0.0, 0.0676], ["N", 0.6667, 0.3333, 0.0676], ["N", 0.8333, 0.6667, 0.0676], ["N", 0.8333, 0.1667, 0.0676], ["Ga", 0.0, 0.5, 0.1085], ["Ga", 0.1667, 0.8333, 0.1085], ["Ga", 0.0, 0.0, 0.1085], ["Ga", 0.1667, 0.3333, 0.1085], ["Ga", 0.3333, 0.6667, 0.1085], ["Ga", 0.3333, 0.1667, 0.1085], ["Ga", 0.5, 0.5, 0.1085], ["Ga", 0.6667, 0.8333, 0.1085], ["Ga", 0.5, 0.0, 0.1085], ["Ga", 0.6667, 0.3333, 0.1085], ["Ga", 0.8333, 0.6667, 0.1085], ["Ga", 0.8333, 0.1667, 0.1085], ["N", 0.1667, 0.6667, 0.1219], ["N", 0.3333, 1.0, 0.1219], ["N", 0.1667, 0.1667, 0.1219], ["N", 0.3333, 0.5, 0.1219], ["N", 0.5, 0.8333, 0.1219], ["N", 0.5, 0.3333, 0.1219], ["N", 0.6667, 0.6667, 0.1219], ["N", 0.8333, 1.0, 0.1219], ["N", 0.6667, 0.1667, 0.1219], ["N", 0.8333, 0.5, 0.1219], ["N", 0.0, 0.8333, 0.1219], ["N", 1.0, 0.3333, 0.1219], ["Ga", 0.1667, 0.6667, 0.1628], ["Ga", 0.3333, 1.0, 0.1628], ["Ga", 0.1667, 0.1667, 0.1628], ["Ga", 0.3333, 0.5, 0.1628], ["Ga", 0.5, 0.8333, 0.1628], ["Ga", 0.5, 0.3333, 0.1628], ["Ga", 0.6667, 0.6667, 0.1628], ["Ga", 0.8333, 1.0, 0.1628], ["Ga", 0.6667, 0.1667, 0.1628], ["Ga", 0.8333, 0.5, 0.1628], ["Ga", 0.0, 0.8333, 0.1628], ["Ga", 1.0, 0.3333, 0.1628], ["N", 0.0, 0.5, 0.1762], ["N", 0.1667, 0.8333, 0.1762], ["N", 0.0, 0.0, 0.1762], ["N", 0.1667, 0.3333, 0.1762], ["N", 0.3333, 0.6667, 0.1762], ["N", 0.3333, 0.1667, 0.1762], ["N", 0.5, 0.5, 0.1762], ["N", 0.6667, 0.8333, 0.1762], ["N", 0.5, 0.0, 0.1762], ["N", 0.6667, 0.3333, 0.1762], ["N", 0.8333, 0.6667, 0.1762], ["N", 0.8333, 0.1667, 0.1762], ["Ga", 0.0, 0.5, 0.2171], ["Ga", 0.1667, 0.8333, 0.2171], ["Ga", 0.0, 0.0, 0.2171], ["Ga", 0.1667, 0.3333, 0.2171], ["Ga", 0.3333, 0.6667, 0.2171], ["Ga", 0.3333, 0.1667, 0.2171], ["Ga", 0.5, 0.5, 0.2171], ["Ga", 0.6667, 0.8333, 0.2171], ["Ga", 0.5, 0.0, 0.2171], ["Ga", 0.6667, 0.3333, 0.2171], ["Ga", 0.8333, 0.6667, 0.2171], ["Ga", 0.8333, 0.1667, 0.2171], ["N", 0.1667, 0.6667, 0.2304], ["N", 0.3333, 1.0, 0.2304], ["N", 0.1667, 0.1667, 0.2304], ["N", 0.3333, 0.5, 0.2304], ["N", 0.5, 0.8333, 0.2304], ["N", 0.5, 0.3333, 0.2304], ["N", 0.6667, 0.6667, 0.2304], ["N", 0.8333, 1.0, 0.2304], ["N", 0.6667, 0.1667, 0.2304], ["N", 0.8333, 0.5, 0.2304], ["N", 0.0, 0.8333, 0.2304], ["N", 1.0, 0.3333, 0.2304], ["H", 0.3333, 1.0, 0.2518], ["H", 0.1667, 0.1667, 0.2518], ["H", 0.3333, 0.5, 0.2518], ["H", 0.5, 0.8333, 0.2518], ["H", 0.6667, 0.6667, 0.2518], ["H", 0.6667, 0.1667, 0.2518], ["H", 0.8333, 0.5, 0.2518], ["H", 0.0, 0.8333, 0.2518], ["H", 1.0, 0.3333, 0.2518], ["O", 0.3415, 0.1637, 0.6243], ["O", 0.1986, 0.2193, 0.7595], ["O", 0.0461, 0.2616, 0.7245], ["O", 0.8894, 0.2158, 0.68], ["O", 0.3184, 0.9017, 0.9076], ["O", 0.1351, 0.2937, 0.9631], ["O", 0.5205, 0.4888, 0.6233], ["Ta", 0.66, 0.2181, 0.9343], ["O", 0.1166, 0.3919, 0.8005], ["Ta", 0.648, 0.4985, 0.6501], ["O", 0.5139, 0.2037, 0.7604], ["O", 0.6698, 0.8693, 0.9604], ["Ta", 0.9659, 0.8298, 0.9382], ["O", 0.5423, 0.3344, 0.6716], ["O", 0.0322, 0.4815, 0.963], ["O", 0.5863, 0.9898, 0.7803], ["O", 0.146, 0.9821, 0.9212], ["Ta", 0.684, 0.8907, 0.9221], ["O", 0.1235, 0.0865, 0.8189], ["Ta", 0.3273, 0.881, 0.8681], ["O", 0.8067, 0.6768, 0.6242], ["O", 0.3897, 0.9723, 0.7337], ["O", 0.1096, 0.1616, 0.6795], ["Nb", 0.6193, 0.8511, 0.8462], ["O", 0.3128, 0.9765, 0.8006], ["Ta", 0.8507, 0.4946, 0.8928], ["O", 0.6541, 0.3523, 0.9], ["O", 0.3263, 0.6049, 0.9614], ["O", 0.9232, 0.6593, 0.9121], ["O", 0.5358, 0.7037, 0.9148], ["Ta", 0.8706, 0.2544, 0.7171], ["O", 0.5395, 0.5382, 0.9643], ["O", 0.8527, 0.7052, 0.7124], ["O", 0.1135, 0.277, 0.6268], ["O", 0.0293, 0.6787, 0.7378], ["O", 0.7888, 0.845, 0.7599], ["O", 0.2097, 0.6753, 0.84], ["O", 0.0375, 0.9735, 0.7274], ["O", 0.4637, 0.1574, 0.9212], ["O", 0.483, 0.3858, 0.8604], ["O", 0.3139, 0.6817, 0.6253], ["Nb", 0.476, 0.152, 0.7135], ["O", 0.4276, 0.0636, 0.6784], ["O", 0.6934, 0.353, 0.961], ["O", 0.1749, 0.8828, 0.8513], ["O", 0.2623, 0.1852, 0.8925], ["O", 0.0018, 0.4981, 0.8728], ["Nb", 0.2365, 0.5818, 0.8108], ["O", 0.9177, 0.5081, 0.8089], ["O", 0.5582, 0.6644, 0.8533], ["O", 0.724, 0.9115, 0.8135], ["O", 0.0669, 0.8785, 0.777], ["O", 0.8354, 0.9621, 0.6703], ["Ta", 0.9634, 0.1461, 0.6497], ["Ta", 0.9771, 0.5509, 0.7694], ["O", 0.4178, 0.6272, 0.8066], ["Ta", 0.4421, 0.2335, 0.8859], ["Ta", 0.4574, 0.4891, 0.8324], ["O", 0.1253, 0.8366, 0.9606], ["Ta", 0.4864, 0.1703, 0.6437], ["O", 0.5091, 0.0405, 0.6234], ["O", 0.0113, 0.0073, 0.9601], ["O", 0.7138, 0.9303, 0.8775], ["O", 0.1632, 0.8332, 0.622], ["O", 0.2965, 0.1299, 0.962], ["O", 0.779, 0.0834, 0.7402], ["Nb", 0.8131, 0.5925, 0.8198], ["O", 0.2665, 0.4703, 0.8498], ["O", 0.9301, 0.7817, 0.8239], ["O", 0.8342, 0.1511, 0.6248], ["O", 0.3301, 0.3426, 0.809], ["O", 0.9399, 0.4487, 0.7054], ["O", 0.3361, 0.363, 0.9274], ["O", 0.3436, 0.8524, 0.9697], ["O", 0.9524, 0.9788, 0.6254], ["O", 0.6594, 0.6579, 0.668], ["O", 0.8328, 0.2007, 0.96], ["Ta", 0.1708, 0.1667, 0.9324], ["O", 0.1279, 0.7081, 0.678], ["O", 0.1597, 0.4613, 0.9123], ["O", 0.6613, 0.0502, 0.9187], ["O", 0.5234, 0.0821, 0.9615], ["O", 0.8446, 0.8749, 0.9171], ["Ta", 0.4441, 0.0266, 0.7711], ["O", 0.6485, 0.333, 0.6249], ["Ta", 0.7727, 0.8182, 0.6449], ["Ta", 0.3195, 0.9724, 0.9444], ["O", 0.623, 0.5294, 0.812], ["O", 0.1729, 0.6432, 0.7798], ["O", 0.8441, 0.7106, 0.9645], ["O", 0.3285, 0.7144, 0.8854], ["O", 0.792, 0.5366, 0.8577], ["Ta", 0.1446, 0.1623, 0.7171], ["O", 0.0151, 0.529, 0.6236], ["O", 0.4762, 0.8966, 0.8446], ["O", 0.906, 0.3779, 0.7551], ["O", 0.862, 0.349, 0.9163], ["O", 0.6678, 0.2265, 0.713], ["Ta", 0.4225, 0.5494, 0.9392], ["O", 0.6472, 0.8295, 0.6221], ["O", 0.8318, 0.5459, 0.6671], ["O", 0.4321, 0.088, 0.8649], ["O", 0.9396, 0.1263, 0.7871], ["Nb", 0.1257, 0.9243, 0.8145], ["Ta", 0.9241, 0.7964, 0.7471], ["Ta", 0.1601, 0.6852, 0.6394], ["O", 0.3398, 0.2113, 0.7151], ["Ta", 0.0056, 0.3331, 0.9409], ["O", 0.0266, 0.186, 0.9177], ["Ta", 0.7666, 0.9924, 0.7745], ["Ta", 0.953, 0.6148, 0.6968], ["O", 0.8444, 0.6252, 0.7737], ["Ta", 0.144, 0.2365, 0.7937], ["Nb", 0.1901, 0.5388, 0.877]]}, "structure_after_r2scan": {"lattice_angstrom": [[9.567, 5.524, 0.0], [-9.567, 5.524, 0.0], [0.0, 0.0, 47.858]], "sites_fractional": [["Ga", 0.9986, 0.4979, 0.5852], ["Ga", 0.1656, 0.8344, 0.5832], ["Ga", 0.9944, 0.9954, 0.5869], ["Ga", 0.1595, 0.3248, 0.5898], ["Ga", 0.3329, 0.6655, 0.5866], ["Ga", 0.3314, 0.1643, 0.5858], ["Ga", 0.5002, 0.4964, 0.587], ["Ga", 0.663, 0.8315, 0.5841], ["Ga", 0.5004, 1.0, 0.5854], ["Ga", 0.6651, 0.331, 0.5857], ["Ga", 0.8303, 0.6654, 0.5861], ["Ga", 0.8313, 0.1629, 0.5872], ["N", 0.1664, 0.6653, 0.572], ["N", 0.3337, 0.9999, 0.572], ["N", 0.1632, 0.1621, 0.5739], ["N", 0.3293, 0.4943, 0.5755], ["N", 0.4963, 0.8318, 0.5726], ["N", 0.4981, 0.3301, 0.5724], ["N", 0.6634, 0.6638, 0.5722], ["N", 0.831, 0.998, 0.5722], ["N", 0.6683, 0.1668, 0.5727], ["N", 0.8314, 0.499, 0.5733], ["N", 0.9962, 0.8312, 0.5726], ["N", 0.9987, 0.3311, 0.5736], ["Ga", 0.167, 0.6663, 0.5316], ["Ga", 0.334, 0.0008, 0.5316], ["Ga", 0.1661, 0.1663, 0.5327], ["Ga", 0.3323, 0.4985, 0.5333], ["Ga", 0.4992, 0.8332, 0.5318], ["Ga", 0.4998, 0.333, 0.532], ["Ga", 0.6661, 0.6659, 0.5318], ["Ga", 0.8335, 0.0003, 0.5319], ["Ga", 0.6677, 0.167, 0.5321], ["Ga", 0.833, 0.5, 0.5321], ["Ga", 0.9989, 0.8334, 0.5318], ["Ga", 0.0001, 0.3326, 0.5326], ["N", 0.0, 0.5, 0.5186], ["N", 0.1667, 0.8333, 0.5186], ["N", 0.0, 0.0, 0.5186], ["N", 0.1667, 0.3333, 0.5186], ["N", 0.3333, 0.6667, 0.5186], ["N", 0.3333, 0.1667, 0.5186], ["N", 0.5, 0.5, 0.5186], ["N", 0.6667, 0.8333, 0.5186], ["N", 0.5, 0.0, 0.5186], ["N", 0.6667, 0.3333, 0.5186], ["N", 0.8333, 0.6667, 0.5186], ["N", 0.8333, 0.1667, 0.5186], ["Ga", 0.0, 0.5, 0.4777], ["Ga", 0.1667, 0.8333, 0.4777], ["Ga", 0.0, 0.0, 0.4777], ["Ga", 0.1667, 0.3333, 0.4777], ["Ga", 0.3333, 0.6667, 0.4777], ["Ga", 0.3333, 0.1667, 0.4777], ["Ga", 0.5, 0.5, 0.4777], ["Ga", 0.6667, 0.8333, 0.4777], ["Ga", 0.5, 0.0, 0.4777], ["Ga", 0.6667, 0.3333, 0.4777], ["Ga", 0.8333, 0.6667, 0.4777], ["Ga", 0.8333, 0.1667, 0.4777], ["N", 0.1667, 0.6667, 0.4644], ["N", 0.3333, 1.0, 0.4644], ["N", 0.1667, 0.1667, 0.4644], ["N", 0.3333, 0.5, 0.4644], ["N", 0.5, 0.8333, 0.4644], ["N", 0.5, 0.3333, 0.4644], ["N", 0.6667, 0.6667, 0.4644], ["N", 0.8333, 1.0, 0.4644], ["N", 0.6667, 0.1667, 0.4644], ["N", 0.8333, 0.5, 0.4644], ["N", 0.0, 0.8333, 0.4644], ["N", 1.0, 0.3333, 0.4644], ["Ga", 0.1667, 0.6667, 0.4235], ["Ga", 0.3333, 1.0, 0.4235], ["Ga", 0.1667, 0.1667, 0.4235], ["Ga", 0.3333, 0.5, 0.4235], ["Ga", 0.5, 0.8333, 0.4235], ["Ga", 0.5, 0.3333, 0.4235], ["Ga", 0.6667, 0.6667, 0.4235], ["Ga", 0.8333, 1.0, 0.4235], ["Ga", 0.6667, 0.1667, 0.4235], ["Ga", 0.8333, 0.5, 0.4235], ["Ga", 0.0, 0.8333, 0.4235], ["Ga", 1.0, 0.3333, 0.4235], ["N", 0.0, 0.5, 0.4101], ["N", 0.1667, 0.8333, 0.4101], ["N", 0.0, 0.0, 0.4101], ["N", 0.1667, 0.3333, 0.4101], ["N", 0.3333, 0.6667, 0.4101], ["N", 0.3333, 0.1667, 0.4101], ["N", 0.5, 0.5, 0.4101], ["N", 0.6667, 0.8333, 0.4101], ["N", 0.5, 0.0, 0.4101], ["N", 0.6667, 0.3333, 0.4101], ["N", 0.8333, 0.6667, 0.4101], ["N", 0.8333, 0.1667, 0.4101], ["Ga", 0.0, 0.5, 0.3692], ["Ga", 0.1667, 0.8333, 0.3692], ["Ga", 0.0, 0.0, 0.3692], ["Ga", 0.1667, 0.3333, 0.3692], ["Ga", 0.3333, 0.6667, 0.3692], ["Ga", 0.3333, 0.1667, 0.3692], ["Ga", 0.5, 0.5, 0.3692], ["Ga", 0.6667, 0.8333, 0.3692], ["Ga", 0.5, 0.0, 0.3692], ["Ga", 0.6667, 0.3333, 0.3692], ["Ga", 0.8333, 0.6667, 0.3692], ["Ga", 0.8333, 0.1667, 0.3692], ["N", 0.1667, 0.6667, 0.3558], ["N", 0.3333, 1.0, 0.3558], ["N", 0.1667, 0.1667, 0.3558], ["N", 0.3333, 0.5, 0.3558], ["N", 0.5, 0.8333, 0.3558], ["N", 0.5, 0.3333, 0.3558], ["N", 0.6667, 0.6667, 0.3558], ["N", 0.8333, 1.0, 0.3558], ["N", 0.6667, 0.1667, 0.3558], ["N", 0.8333, 0.5, 0.3558], ["N", 0.0, 0.8333, 0.3558], ["N", 1.0, 0.3333, 0.3558], ["H", 0.3333, 1.0, 0.3345], ["H", 0.1667, 0.1667, 0.3345], ["H", 0.3333, 0.5, 0.3345], ["H", 0.5, 0.8333, 0.3345], ["H", 0.6667, 0.6667, 0.3345], ["H", 0.6667, 0.1667, 0.3345], ["H", 0.8333, 0.5, 0.3345], ["H", 0.0, 0.8333, 0.3345], ["H", 1.0, 0.3333, 0.3345], ["Ga", 0.0042, 0.5005, 0.0002], ["Ga", 0.1707, 0.8318, 0.9991], ["Ga", 0.0044, 0.0033, 0.9992], ["Ga", 0.1716, 0.3369, 0.0002], ["Ga", 0.334, 0.6724, 0.9993], ["Ga", 0.3318, 0.1667, 0.0005], ["Ga", 0.503, 0.5038, 0.0015], ["Ga", 0.668, 0.8373, 0.9989], ["Ga", 0.4928, 0.9961, 0.9978], ["Ga", 0.6706, 0.3336, 0.9999], ["Ga", 0.8361, 0.6722, 0.0021], ["Ga", 0.8359, 0.1682, 0.001], ["N", 0.1666, 0.6661, 0.0136], ["N", 0.3329, 0.0039, 0.0142], ["N", 0.1676, 0.1699, 0.0134], ["N", 0.3349, 0.5024, 0.0139], ["N", 0.5027, 0.8357, 0.013], ["N", 0.5025, 0.3339, 0.0124], ["N", 0.6682, 0.6718, 0.0138], ["N", 0.8365, 0.0012, 0.0126], ["N", 0.6673, 0.165, 0.0129], ["N", 0.8371, 0.5031, 0.0128], ["N", 0.0052, 0.8385, 0.0139], ["N", 0.0036, 0.3341, 0.0139], ["Ga", 0.167, 0.6671, 0.0541], ["Ga", 0.3334, 0.0002, 0.0542], ["Ga", 0.1666, 0.1669, 0.0542], ["Ga", 0.333, 0.5004, 0.0542], ["Ga", 0.5004, 0.834, 0.0536], ["Ga", 0.5001, 0.3328, 0.0539], ["Ga", 0.6667, 0.6681, 0.0544], ["Ga", 0.8338, 0.9997, 0.0538], ["Ga", 0.666, 0.1656, 0.0537], ["Ga", 0.8342, 0.5004, 0.054], ["Ga", 0.0018, 0.835, 0.0541], ["Ga", 0.0008, 0.3335, 0.0544], ["N", 0.0, 0.5, 0.0676], ["N", 0.1667, 0.8333, 0.0676], ["N", 0.0, 0.0, 0.0676], ["N", 0.1667, 0.3333, 0.0676], ["N", 0.3333, 0.6667, 0.0676], ["N", 0.3333, 0.1667, 0.0676], ["N", 0.5, 0.5, 0.0676], ["N", 0.6667, 0.8333, 0.0676], ["N", 0.5, 0.0, 0.0676], ["N", 0.6667, 0.3333, 0.0676], ["N", 0.8333, 0.6667, 0.0676], ["N", 0.8333, 0.1667, 0.0676], ["Ga", 0.0, 0.5, 0.1085], ["Ga", 0.1667, 0.8333, 0.1085], ["Ga", 0.0, 0.0, 0.1085], ["Ga", 0.1667, 0.3333, 0.1085], ["Ga", 0.3333, 0.6667, 0.1085], ["Ga", 0.3333, 0.1667, 0.1085], ["Ga", 0.5, 0.5, 0.1085], ["Ga", 0.6667, 0.8333, 0.1085], ["Ga", 0.5, 0.0, 0.1085], ["Ga", 0.6667, 0.3333, 0.1085], ["Ga", 0.8333, 0.6667, 0.1085], ["Ga", 0.8333, 0.1667, 0.1085], ["N", 0.1667, 0.6667, 0.1219], ["N", 0.3333, 1.0, 0.1219], ["N", 0.1667, 0.1667, 0.1219], ["N", 0.3333, 0.5, 0.1219], ["N", 0.5, 0.8333, 0.1219], ["N", 0.5, 0.3333, 0.1219], ["N", 0.6667, 0.6667, 0.1219], ["N", 0.8333, 1.0, 0.1219], ["N", 0.6667, 0.1667, 0.1219], ["N", 0.8333, 0.5, 0.1219], ["N", 0.0, 0.8333, 0.1219], ["N", 1.0, 0.3333, 0.1219], ["Ga", 0.1667, 0.6667, 0.1628], ["Ga", 0.3333, 1.0, 0.1628], ["Ga", 0.1667, 0.1667, 0.1628], ["Ga", 0.3333, 0.5, 0.1628], ["Ga", 0.5, 0.8333, 0.1628], ["Ga", 0.5, 0.3333, 0.1628], ["Ga", 0.6667, 0.6667, 0.1628], ["Ga", 0.8333, 1.0, 0.1628], ["Ga", 0.6667, 0.1667, 0.1628], ["Ga", 0.8333, 0.5, 0.1628], ["Ga", 0.0, 0.8333, 0.1628], ["Ga", 1.0, 0.3333, 0.1628], ["N", 0.0, 0.5, 0.1762], ["N", 0.1667, 0.8333, 0.1762], ["N", 0.0, 0.0, 0.1762], ["N", 0.1667, 0.3333, 0.1762], ["N", 0.3333, 0.6667, 0.1762], ["N", 0.3333, 0.1667, 0.1762], ["N", 0.5, 0.5, 0.1762], ["N", 0.6667, 0.8333, 0.1762], ["N", 0.5, 0.0, 0.1762], ["N", 0.6667, 0.3333, 0.1762], ["N", 0.8333, 0.6667, 0.1762], ["N", 0.8333, 0.1667, 0.1762], ["Ga", 0.0, 0.5, 0.2171], ["Ga", 0.1667, 0.8333, 0.2171], ["Ga", 0.0, 0.0, 0.2171], ["Ga", 0.1667, 0.3333, 0.2171], ["Ga", 0.3333, 0.6667, 0.2171], ["Ga", 0.3333, 0.1667, 0.2171], ["Ga", 0.5, 0.5, 0.2171], ["Ga", 0.6667, 0.8333, 0.2171], ["Ga", 0.5, 0.0, 0.2171], ["Ga", 0.6667, 0.3333, 0.2171], ["Ga", 0.8333, 0.6667, 0.2171], ["Ga", 0.8333, 0.1667, 0.2171], ["N", 0.1667, 0.6667, 0.2304], ["N", 0.3333, 1.0, 0.2304], ["N", 0.1667, 0.1667, 0.2304], ["N", 0.3333, 0.5, 0.2304], ["N", 0.5, 0.8333, 0.2304], ["N", 0.5, 0.3333, 0.2304], ["N", 0.6667, 0.6667, 0.2304], ["N", 0.8333, 1.0, 0.2304], ["N", 0.6667, 0.1667, 0.2304], ["N", 0.8333, 0.5, 0.2304], ["N", 0.0, 0.8333, 0.2304], ["N", 1.0, 0.3333, 0.2304], ["H", 0.3333, 1.0, 0.2518], ["H", 0.1667, 0.1667, 0.2518], ["H", 0.3333, 0.5, 0.2518], ["H", 0.5, 0.8333, 0.2518], ["H", 0.6667, 0.6667, 0.2518], ["H", 0.6667, 0.1667, 0.2518], ["H", 0.8333, 0.5, 0.2518], ["H", 0.0, 0.8333, 0.2518], ["H", 1.0, 0.3333, 0.2518], ["O", 0.3487, 0.1607, 0.6247], ["O", 0.2108, 0.2168, 0.7595], ["O", 0.0634, 0.2651, 0.7241], ["O", 0.9029, 0.214, 0.6796], ["O", 0.3294, 0.9001, 0.9089], ["O", 0.1763, 0.3247, 0.9597], ["O", 0.5287, 0.4842, 0.6243], ["Ta", 0.6481, 0.2181, 0.9328], ["O", 0.0914, 0.3656, 0.8018], ["Ta", 0.6596, 0.4948, 0.6507], ["O", 0.5402, 0.2245, 0.757], ["O", 0.6647, 0.8702, 0.9605], ["Ta", 0.9593, 0.8326, 0.9386], ["O", 0.5556, 0.3297, 0.6733], ["O", 0.037, 0.4836, 0.9626], ["O", 0.6045, 0.0021, 0.7779], ["O", 0.1428, 0.9779, 0.9209], ["Ta", 0.6713, 0.885, 0.922], ["O", 0.1607, 0.104, 0.8194], ["Ta", 0.3626, 0.9267, 0.869], ["O", 0.8143, 0.669, 0.6249], ["O", 0.4105, 0.9904, 0.7317], ["O", 0.1132, 0.1514, 0.6793], ["Nb", 0.5971, 0.8407, 0.8436], ["O", 0.331, 0.9922, 0.797], ["Ta", 0.8545, 0.5001, 0.8944], ["O", 0.6566, 0.364, 0.9028], ["O", 0.3317, 0.62, 0.9626], ["O", 0.9148, 0.6648, 0.9129], ["O", 0.5207, 0.6933, 0.9173], ["Ta", 0.8841, 0.2538, 0.7168], ["O", 0.5054, 0.5122, 0.9632], ["O", 0.8632, 0.6997, 0.713], ["O", 0.1193, 0.2746, 0.6269], ["O", 0.0389, 0.6747, 0.7386], ["O", 0.791, 0.8345, 0.76], ["O", 0.1724, 0.6189, 0.8363], ["O", 0.0455, 0.9718, 0.7278], ["O", 0.4543, 0.1592, 0.9216], ["O", 0.4759, 0.3818, 0.8587], ["O", 0.3189, 0.6807, 0.6253], ["Nb", 0.4986, 0.1731, 0.711], ["O", 0.4389, 0.0626, 0.6782], ["O", 0.7039, 0.3448, 0.9618], ["O", 0.2041, 0.8858, 0.8489], ["O", 0.2376, 0.1635, 0.8888], ["O", 0.0259, 0.5215, 0.8809], ["Nb", 0.2407, 0.5527, 0.8107], ["O", 0.9083, 0.4879, 0.8076], ["O", 0.5837, 0.6656, 0.8553], ["O", 0.7232, 0.9127, 0.8139], ["O", 0.0784, 0.884, 0.7768], ["O", 0.8382, 0.9564, 0.6702], ["Ta", 0.9693, 0.141, 0.6495], ["Ta", 0.9853, 0.5412, 0.7699], ["O", 0.4415, 0.6683, 0.815], ["Ta", 0.4267, 0.2601, 0.8905], ["Ta", 0.4786, 0.5084, 0.8328], ["O", 0.1174, 0.8343, 0.9604], ["Ta", 0.4939, 0.1645, 0.6434], ["O", 0.5135, 0.0335, 0.6232], ["O", 0.0111, 0.0133, 0.9596], ["O", 0.6738, 0.9132, 0.8772], ["O", 0.1651, 0.8299, 0.6219], ["O", 0.2909, 0.129, 0.9619], ["O", 0.8002, 0.0836, 0.7398], ["Nb", 0.828, 0.5925, 0.8199], ["O", 0.2809, 0.4714, 0.8518], ["O", 0.9585, 0.7793, 0.8242], ["O", 0.8384, 0.1454, 0.625], ["O", 0.3357, 0.4026, 0.8038], ["O", 0.9726, 0.452, 0.7048], ["O", 0.3609, 0.3477, 0.9213], ["O", 0.336, 0.8566, 0.9713], ["O", 0.9569, 0.9714, 0.6253], ["O", 0.6685, 0.6522, 0.6685], ["O", 0.8698, 0.1973, 0.9622], ["Ta", 0.1746, 0.1657, 0.9307], ["O", 0.1384, 0.713, 0.6778], ["O", 0.2088, 0.4851, 0.9129], ["O", 0.6651, 0.0579, 0.92], ["O", 0.5181, 0.0816, 0.961], ["O", 0.8351, 0.8777, 0.9171], ["Ta", 0.4684, 0.0466, 0.7683], ["O", 0.6562, 0.3294, 0.6252], ["Ta", 0.7789, 0.8131, 0.645], ["Ta", 0.3143, 0.971, 0.9446], ["O", 0.6378, 0.5338, 0.812], ["O", 0.1785, 0.617, 0.7792], ["O", 0.8384, 0.7137, 0.9648], ["O", 0.3573, 0.737, 0.8771], ["O", 0.8053, 0.5311, 0.8576], ["Ta", 0.1545, 0.1606, 0.7169], ["O", 0.0193, 0.5266, 0.6237], ["O", 0.4849, 0.9277, 0.8407], ["O", 0.9056, 0.3707, 0.7539], ["O", 0.8608, 0.3449, 0.917], ["O", 0.6899, 0.232, 0.711], ["Ta", 0.3907, 0.5346, 0.9385], ["O", 0.6513, 0.8217, 0.6226], ["O", 0.8403, 0.5385, 0.669], ["O", 0.4502, 0.1214, 0.8689], ["O", 0.9534, 0.1065, 0.7867], ["Nb", 0.1491, 0.9334, 0.8129], ["Ta", 0.9322, 0.7935, 0.7473], ["Ta", 0.1647, 0.6834, 0.6392], ["O", 0.35, 0.2161, 0.7141], ["Ta", 0.0059, 0.3338, 0.9404], ["O", 0.0373, 0.1985, 0.9168], ["Ta", 0.776, 0.9865, 0.7743], ["Ta", 0.969, 0.6119, 0.6977], ["O", 0.8616, 0.6303, 0.7747], ["Ta", 0.1542, 0.2366, 0.7934], ["Nb", 0.2131, 0.5573, 0.8768]]}, "definitions": "The barrier for holes is the channel's valence edge less the insulator's, and that for electrons is the insulator's conduction edge less the channel's. By our own rule, the glass's valence edge passes over one filled level for every 20 anions, which in oxides usually puts it 0.2 to 0.7 eV under the highest, and with nitrogen can put it further. Its conduction edge passes over up to as many empty levels that are spread over fewer than ten atoms.", "run_times": ["r²SCAN and HSE06 on the channel's crystal (4 atoms): 11 s on 16 vCPUs (Intel Xeon).", "melt, quench and vibrations of the glass with PET-MAD, 6 runs (105 atoms): 1,730 to 3,274 s each on 4 vCPUs (AMD EPYC).", "r²SCAN relaxation of the glass in the DFT code, 6 runs (105 atoms): 394 to 1,027 s each on 16 vCPUs (Intel Xeon).", "levels of the glass in the DFT code, once with HSE06 and twice with dielectric-dependent PBE0, 6 runs (105 atoms): 296 to 383 s each on 16 vCPUs (AMD EPYC).", "melt and quench of the insulator on the channel with PET-MAD, 10 runs (282 atoms): 1,090 to 1,834 s each on 16 vCPUs (AMD EPYC, Intel Xeon).", "r²SCAN relaxation of the stack in the DFT code, 10 runs (372 atoms): 410 to 1,244 s each on 16 vCPUs (AMD EPYC, Intel Xeon)."]}